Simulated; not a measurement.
{"formula": "ScIn(AsO4)2", "space_group": "I-4m2", "property": "Bader charges", "method": {"name": "r²SCAN, with Bader's analysis of the density", "program": "our DFT code", "known_error": "In our tests on over 100 crystals, our DFT code's and VASP's mean charges of an element differed by 0.01 e in the median, and by about 0.3 e at most, in perchlorates, where our DFT code's match a calculation with all the electrons."}, "notes": ["A Bader charge is not an oxidation state: in a salt it's usually smaller, and in an alloy it also counts how the atoms share the space.", "Our own script averages the atoms' charges, and gives any maximum of the density on a bond between two like atoms of a non-metal or metalloid to those atoms.", "The remaining notes are on the crystal's structure and ground state.", "The gap in r²SCAN is typically 20 to 30% too narrow, by our tests."], "values": {"mean_charges_e": {"Sc": 2.2, "In": 2.13, "As": 2.83, "O": -1.25}, "mean_basin_volumes_Å3": {"Sc": 8.3, "In": 10.7, "As": 7.6, "O": 13.4}}, "structure": {"cell": {"a": 6.783, "c": 6.158}, "sites": [["Sc", "2a", 0, 0, 0], ["In", "2c", 0, 0.5, 0.25], ["As", "2b", 0, 0, 0.5], ["As", "2d", 0, 0.5, 0.75], ["O", "8i", 0.1831, 0, 0.6855], ["O", "8i", 0.3123, 0, 0.0701]], "relaxed_in": "r²SCAN", "starting_structure": "a calculated one from the Alexandria database"}, "ground_state": {"method": "r²SCAN", "program": "our DFT code", "energy_above_hull_meV_per_atom": 15, "magnetic_order": "none"}, "run_times": {"this_property": ["Our DFT code, r²SCAN single point with Bader charges (12 atoms, 256 k-points): 15 s on 4 vCPUs (AMD EPYC)."]}}